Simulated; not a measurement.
{"formula": "BaSnTeO6", "space_group": "P312", "property": "Raman spectrum", "method": {"name": "harmonic modes at Γ, from force constants, Born charges and Raman tensors by perturbation theory in r²SCAN, with Placzek's formula for a powder's areas at 532 nm and 300 K, off resonance", "program": "The DFT code, with our own scripts for the modes, their symmetries and their areas", "known_error": "In our tests on 40 insulators, half of 110 measured Raman lines were met within 1.4%, and nine in ten within 7%; the line of largest area was the one that is measured strongest in 8 of 10 crystals (whose spectra we took from memory), and no efficiency was set against a measured one."}, "notes": ["Strongest means of largest area. Widths aren't calculated, and a narrow line may stand taller.", "Only a few kinds of bond are examined in naming a mode's motion, so it may also stretch others.", "Stability away from Γ wasn't calculated.", "The values leave out spin–orbit coupling.", "The remaining notes are on the crystal's structure and ground state.", "The gap in r²SCAN is typically 20 to 30% too narrow, by our tests."], "structure": {"cell": {"a": 5.352, "c": 5.778}, "sites": [["Ba", "1a", 0, 0, 0], ["Sn", "1d", "1/3", "2/3", 0.5], ["Te", "1f", "2/3", "1/3", 0.5], ["O", "6l", 0.3922, 0.0184, 0.6927]], "relaxed_in": "r²SCAN", "starting_structure": "a calculated one, made by putting other elements into a structure from the Materials Project or the Crystallography Open Database and relaxing it with the learned potential PET-OMat"}, "values": {"lines_allowed_by_symmetry": 11, "strongest_line_cm-1": 682, "strongest_line_percent_of_area": 58, "strongest_line_efficiency_1e-9_per_cm_per_sr": 180, "total_efficiency_1e-9_per_cm_per_sr": 310, "lines": [{"frequency_cm-1": 92, "symmetry": "E", "area_percent_of_strongest": 1, "kinetic_energy_and_motion": "Ba 71%"}, {"frequency_cm-1": 197, "symmetry": "E", "area_percent_of_strongest": 13, "kinetic_energy_and_motion": "O 94%"}, {"frequency_cm-1": 281, "symmetry": "A1", "area_percent_of_strongest": 2, "kinetic_energy_and_motion": "O 100%"}, {"frequency_cm-1": 281, "symmetry": "E", "area_percent_of_strongest": 1, "kinetic_energy_and_motion": "O 49%, Sn 44%"}, {"frequency_cm-1": 323, "symmetry": "E", "area_percent_of_strongest": 1, "kinetic_energy_and_motion": "O 48%, Te 40%"}, {"frequency_cm-1": 457, "symmetry": "E", "area_percent_of_strongest": 2, "kinetic_energy_and_motion": "O 96%; stretches Sn–O"}, {"frequency_cm-1": 521, "symmetry": "E", "area_percent_of_strongest": 1, "kinetic_energy_and_motion": "O 88%; stretches Sn–O and Te–O"}, {"frequency_cm-1": 557, "symmetry": "E", "area_percent_of_strongest": 3, "kinetic_energy_and_motion": "O 100%; stretches Te–O"}, {"frequency_cm-1": 627, "symmetry": "A1", "area_percent_of_strongest": 41, "kinetic_energy_and_motion": "O 100%; stretches Sn–O"}, {"frequency_cm-1": 656, "symmetry": "E", "area_percent_of_strongest": 7, "kinetic_energy_and_motion": "O 96%; stretches Te–O"}, {"frequency_cm-1": 682, "symmetry": "A1", "area_percent_of_strongest": 100, "kinetic_energy_and_motion": "O 100%; stretches Te–O"}], "optical_modes_by_where_symmetry_allows_them": {"Raman": "3A1", "infrared": "5A2", "Raman and infrared": "8E"}, "mean_electronic_permittivity": 3.23}, "ground_state": {"method": "r²SCAN", "program": "dft", "energy_above_hull_meV_per_atom": 0, "magnetic_order": "none"}, "notes_on_the_results": {"notes": ["In the vibration at 682 cm⁻¹, with the largest move of an atom taken as 0.1 Å, the first-order changes of length include +0.10 Å for Te–O (1.94 Å long) and −0.07 Å for Ba–O (2.71 Å long).", "Polar modes are given at their transverse frequencies, with only the Raman area that is scattered within about 15 cm⁻¹ of those. Their longitudinal and oblique waves scatter at other frequencies, up to 694 cm⁻¹, and are left out of the lines, the total and the shares."]}, "run_times": {"this_property": ["r²SCAN DFPT Γ-point phonons, permittivity and Born charges with their ground state (9 atoms, 81 k-points, further k-points of its own for the field's response): 16 s on 16 vCPUs (AMD EPYC).", "r²SCAN DFPT Raman tensors and χ⁽²⁾ with their ground state (9 atoms, 3×3×3 k-mesh, 4×4×4 k-mesh for the density and further k-points of its own for the field's response): 22 s on 16 vCPUs (AMD EPYC).", "Together these used 10 vCPU-minutes."]}}